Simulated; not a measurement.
{"material": "amorphous Nb₀.₉B₀.₁O₁.₇₅N₀.₄₄ on GaN", "family": "amorphous insulators on GaN and silicon carbide", "design": {"channel": "GaN", "host": "Nb", "guest": "B", "share": 0.1, "nitrogen": 0.2}, "what": "one cell of amorphous Nb₀.₉B₀.₁O₁.₇₅N₀.₄₄", "formula": "Nb29B3N14O56", "method": "Quenched from the melt with the learned potential PET-MAD, which also gave the vibrations, and relaxed with its cell in r²SCAN (our DFT code). The gap with vibrations is from one snapshot, so its difference from the gap at rest is noisy. A gap is at Γ. It passes over one filled level for every 20 anions, and up to as many empty ones that are spread over fewer than ten atoms. The optical permittivity is from r²SCAN in VASP.", "check_against_measurements": {"summary": "Barriers for holes were compared with 18 photoemission values from three groups, mostly of simple oxides on GaN. A change of insulator within one group's values was 0.63 eV off, against 1.03 eV for predicting no change, but among the metal oxides alone it was hardly better than predicting no change. Barriers for electrons failed the same check (1.6 eV off, no better than no change), and oxynitrides, the interface's own dipole and the other properties are unchecked.", "properties": {"barrier for holes": {"bar": "missed, with an error in a change of 0.63 eV, where 0.5 was allowed and predicting no change gives 1.03", "least_change_taken_as_resolved": "0.65 eV"}}, "failed": {"barrier for electrons": "an error in a change of 1.63 eV, against a bar of 0.50 and 1.60 for predicting no change"}}, "known_limit": "Against 12 measured cases on GaN and SiC, ten of this method's conduction edges were within about 0.8 eV, as often high as low. MgO's was about 3 eV too low, and that of an oxide of Al and Ti 1.5 eV too high. So a change in the barrier for electrons between insulators was no better than predicting none.", "caveats": ["By our own rule, a cell is partly crystallised if its cations' strongest Bragg peak is over half a perfect crystal's. Glassy ones have 0.15 to 0.4 of it, and some lie between.", "The hybrid's gaps of these glasses can miss those of real films by about 2 eV either way. Silica's is 9.9 eV against a measured 8.9 (Afanas'ev and Stesmans, 2000), and MgO's barriers on GaN are 2.3 eV for holes and 0.1 for electrons, against a measured 1.2 and 2.8 (Supardan and colleagues, 2019)."], "quench_ps": 14.4, "partly_crystallised": false, "gap_ev": {"r2scan": 2.749, "hse06": 3.559, "dielectric_dependent_pbe0": 4.045, "dielectric_dependent_pbe0_with_vibrations": 3.855}, "cations": {"B": {"anions_around": 3.0, "median_bond_angstrom": 1.408}, "Nb": {"anions_around": 5.414, "median_bond_angstrom": 1.971}}, "largest_force_left_ev_angstrom": 0.037, "structure_from_learned_potential": {"lattice_angstrom": [[11.947, 0.0, 0.0], [0.0, 11.947, 0.0], [0.0, 0.0, 11.947]], "sites_fractional": [["B", 0.5, 0.1319, 0.2318], ["O", 0.7068, 0.2412, 0.4014], ["Nb", 0.4261, 0.5196, 0.0751], ["O", 0.7776, 0.6869, 0.0719], ["Nb", 0.3322, 0.6347, 0.6774], ["O", 0.8612, 0.8092, 0.8365], ["N", 0.2456, 0.0472, 0.7269], ["Nb", 0.8362, 0.703, 0.7271], ["O", 0.1942, 0.2347, 0.9404], ["O", 0.9098, 0.3438, 0.4262], ["N", 0.477, 0.4169, 0.3614], ["Nb", 0.3805, 0.9573, 0.6978], ["O", 0.351, 0.9529, 0.5376], ["N", 0.2043, 0.2701, 0.7274], ["O", 0.7863, 0.9185, 0.0037], ["Nb", 0.4807, 0.5142, 0.4863], ["Nb", 0.6839, 0.8236, 0.1025], ["Nb", 0.5786, 0.76, 0.5801], ["B", 0.089, 0.67, 0.7678], ["Nb", 0.8876, 0.4985, 0.4348], ["O", 0.0155, 0.5578, 0.4562], ["O", 0.2819, 0.5937, 0.0305], ["O", 0.154, 0.4136, 0.0964], ["O", 0.7989, 0.5288, 0.5654], ["O", 0.4093, 0.2883, 0.7626], ["O", 0.6051, 0.4145, 0.5333], ["N", 0.5567, 0.8574, 0.4393], ["O", 0.7587, 0.5802, 0.7834], ["O", 0.0921, 0.8554, 0.1497], ["Nb", 0.8363, 0.2017, 0.4737], ["N", 0.544, 0.6497, 0.4347], ["O", 0.8366, 0.5532, 0.2854], ["Nb", 0.8545, 0.1864, 0.7699], ["Nb", 0.1869, 0.963, 0.168], ["O", 0.6264, 0.3822, 0.7579], ["O", 0.8636, 0.0133, 0.747], ["O", 0.5857, 0.0175, 0.948], ["Nb", 0.6692, 0.5024, 0.6663], ["Nb", 0.1516, 0.2569, 0.119], ["O", 0.2099, 0.1657, 0.5138], ["Nb", 0.5111, 0.7301, 0.3015], ["O", 0.7403, 0.215, 0.1109], ["N", 0.8331, 0.115, 0.9416], ["Nb", 0.8992, 0.9643, 0.8858], ["O", 0.8387, 0.2522, 0.6226], ["O", 0.7605, 0.0611, 0.5305], ["N", 0.0081, 0.1828, 0.7738], ["O", 0.6781, 0.1222, 0.7551], ["Nb", 0.6983, 0.0703, 0.0417], ["Nb", 0.4245, 0.227, 0.025], ["O", 0.417, 0.7734, 0.6584], ["O", 0.3832, 0.1012, 0.9518], ["N", 0.5444, 0.8174, 0.0433], ["O", 0.3698, 0.3755, 0.9695], ["O", 0.3082, 0.2264, 0.135], ["Nb", 0.1351, 0.5526, 0.9997], ["O", 0.6857, 0.9773, 0.1677], ["O", 0.4548, 0.6148, 0.204], ["O", 0.5288, 0.0885, 0.472], ["Nb", 0.4456, 0.9359, 0.9843], ["Nb", 0.1413, 0.1278, 0.8312], ["N", 0.5462, 0.5952, 0.644], ["N", 0.1942, 0.68, 0.7127], ["O", 0.0865, 0.6566, 0.8843], ["O", 0.9904, 0.6689, 0.7061], ["O", 0.4752, 0.378, 0.1543], ["O", 0.326, 0.9279, 0.0861], ["O", 0.5661, 0.2452, 0.9303], ["Nb", 0.5429, 0.2691, 0.455], ["O", 0.3838, 0.8251, 0.3077], ["Nb", 0.1239, 0.1332, 0.3882], ["B", 0.4807, 0.3442, 0.2648], ["O", 0.4036, 0.2758, 0.5352], ["Nb", 0.2717, 0.3724, 0.8316], ["N", 0.4583, 0.0954, 0.6958], ["Nb", 0.8576, 0.569, 0.1313], ["O", 0.1242, 0.0916, 0.1024], ["O", 0.5316, 0.1422, 0.1195], ["O", 0.5291, 0.5581, 0.9855], ["Nb", 0.3135, 0.1906, 0.642], ["O", 0.469, 0.0298, 0.2669], ["O", 0.9645, 0.1203, 0.4176], ["Nb", 0.438, 0.9487, 0.4044], ["O", 0.5695, 0.9145, 0.6577], ["O", 0.1275, 0.2483, 0.2765], ["O", 0.6061, 0.2246, 0.603], ["N", 0.7319, 0.754, 0.6152], ["O", 0.988, 0.2658, 0.0685], ["O", 0.0074, 0.5886, 0.0964], ["N", 0.1901, 0.0102, 0.3265], ["Nb", 0.6226, 0.057, 0.603], ["O", 0.0544, 0.9939, 0.8932], ["O", 0.816, 0.4368, 0.0652], ["Nb", 0.5613, 0.2381, 0.7743], ["O", 0.6558, 0.7613, 0.2475], ["O", 0.3371, 0.5042, 0.7752], ["N", 0.4945, 0.2298, 0.2982], ["O", 0.3935, 0.8866, 0.8499], ["O", 0.8276, 0.3179, 0.8612], ["O", 0.14, 0.4492, 0.8823], ["Nb", 0.8473, 0.2779, 0.0155], ["O", 0.3337, 0.556, 0.5375]]}, "structure_after_r2scan": {"lattice_angstrom": [[11.262, 0.083, -0.281], [0.083, 12.012, -0.009], [-0.281, -0.009, 12.048]], "sites_fractional": [["B", 0.496, 0.145, 0.2186], ["O", 0.7099, 0.2511, 0.4095], ["Nb", 0.4465, 0.5212, 0.0702], ["O", 0.7866, 0.6846, 0.1047], ["Nb", 0.325, 0.6354, 0.6795], ["O", 0.8139, 0.8186, 0.8449], ["N", 0.2467, 0.0554, 0.7452], ["Nb", 0.8122, 0.7124, 0.7346], ["O", 0.231, 0.2478, 0.9414], ["O", 0.9398, 0.322, 0.4429], ["N", 0.4374, 0.4141, 0.3593], ["Nb", 0.3779, 0.9609, 0.6876], ["O", 0.3299, 0.9722, 0.533], ["N", 0.2089, 0.3244, 0.6963], ["O", 0.8037, 0.9161, 0.0342], ["Nb", 0.445, 0.5157, 0.4793], ["Nb", 0.6934, 0.8256, 0.1273], ["Nb", 0.5514, 0.7592, 0.5608], ["B", 0.0764, 0.683, 0.7793], ["Nb", 0.8959, 0.4739, 0.4488], ["O", 0.0216, 0.5448, 0.4831], ["O", 0.2903, 0.6005, 0.0145], ["O", 0.1769, 0.4197, 0.0956], ["O", 0.7897, 0.5006, 0.5661], ["O", 0.3984, 0.2581, 0.8048], ["O", 0.5804, 0.4169, 0.5262], ["N", 0.5191, 0.8658, 0.4306], ["O", 0.7484, 0.5781, 0.7807], ["O", 0.0935, 0.8755, 0.1621], ["Nb", 0.8445, 0.186, 0.4709], ["N", 0.4946, 0.6552, 0.4226], ["O", 0.8503, 0.5224, 0.2941], ["Nb", 0.8865, 0.1642, 0.7745], ["Nb", 0.2157, 0.9581, 0.1702], ["O", 0.5984, 0.3828, 0.7477], ["O", 0.8912, 0.002, 0.7563], ["O", 0.5917, 0.0106, 0.9483], ["Nb", 0.6544, 0.5008, 0.6631], ["Nb", 0.1759, 0.2675, 0.1129], ["O", 0.1768, 0.1684, 0.5209], ["Nb", 0.4823, 0.7467, 0.2912], ["O", 0.7576, 0.2141, 0.111], ["N", 0.841, 0.1028, 0.9456], ["Nb", 0.9003, 0.9536, 0.9051], ["O", 0.8817, 0.2127, 0.6242], ["O", 0.7621, 0.0495, 0.5195], ["N", 0.0464, 0.1712, 0.8209], ["O", 0.6869, 0.1077, 0.7479], ["Nb", 0.702, 0.0699, 0.0527], ["Nb", 0.4254, 0.2259, 0.9897], ["O", 0.3964, 0.7796, 0.6394], ["O", 0.368, 0.0818, 0.9485], ["N", 0.5543, 0.813, 0.0485], ["O", 0.3964, 0.3888, 0.9696], ["O", 0.3412, 0.2423, 0.1285], ["Nb", 0.1362, 0.5602, 0.9987], ["O", 0.6855, 0.9842, 0.1813], ["O", 0.4384, 0.6341, 0.1923], ["O", 0.5174, 0.0953, 0.4652], ["Nb", 0.4502, 0.9224, 0.9706], ["Nb", 0.1711, 0.0894, 0.8883], ["N", 0.5234, 0.5965, 0.6322], ["N", 0.1866, 0.6846, 0.7291], ["O", 0.0674, 0.6672, 0.893], ["O", 0.9745, 0.6939, 0.7111], ["O", 0.509, 0.4072, 0.1704], ["O", 0.32, 0.9, 0.0579], ["O", 0.5879, 0.2246, 0.9229], ["Nb", 0.5318, 0.2695, 0.4545], ["O", 0.3485, 0.8537, 0.2769], ["Nb", 0.1195, 0.1432, 0.3759], ["B", 0.4798, 0.3544, 0.2654], ["O", 0.3923, 0.2709, 0.5451], ["Nb", 0.27, 0.3856, 0.8287], ["N", 0.461, 0.0997, 0.6865], ["Nb", 0.8655, 0.5561, 0.1445], ["O", 0.1687, 0.0901, 0.0777], ["O", 0.5362, 0.1515, 0.1093], ["O", 0.565, 0.5662, 0.0017], ["Nb", 0.288, 0.199, 0.6451], ["O", 0.4511, 0.0467, 0.251], ["O", 0.9555, 0.1054, 0.3818], ["Nb", 0.4061, 0.9747, 0.3912], ["O", 0.5616, 0.9139, 0.6464], ["O", 0.136, 0.2545, 0.2653], ["O", 0.6191, 0.224, 0.5999], ["N", 0.7143, 0.7457, 0.6061], ["O", 0.0058, 0.2654, 0.0497], ["O", 0.0208, 0.5874, 0.1131], ["N", 0.2159, 0.0312, 0.3253], ["Nb", 0.6242, 0.0525, 0.5997], ["O", 0.0678, 0.9596, 0.9176], ["O", 0.8259, 0.4351, 0.0551], ["Nb", 0.5639, 0.2271, 0.7626], ["O", 0.6444, 0.7696, 0.2666], ["O", 0.3508, 0.5129, 0.7842], ["N", 0.501, 0.2384, 0.2924], ["O", 0.4044, 0.8753, 0.8313], ["O", 0.825, 0.2985, 0.8488], ["O", 0.1289, 0.4541, 0.8848], ["Nb", 0.8509, 0.2785, 0.0049], ["O", 0.2972, 0.5525, 0.5453]]}, "run_times": ["r²SCAN and HSE06 on the channel's crystal in our DFT code (4 atoms): 11 s on 16 vCPUs (Intel Xeon).", "melt, quench and vibrations of the glass with PET-MAD, 6 runs (102 atoms): 1,749 to 2,222 s each on 4 vCPUs (AMD EPYC).", "r²SCAN relaxation of the glass in our DFT code, 6 runs (102 atoms): 201 to 1,009 s each on 16 vCPUs (Intel Xeon).", "levels of the glass in our DFT code, once with HSE06 and twice with dielectric-dependent PBE0, 6 runs (102 atoms): 433 to 757 s each on 16 vCPUs (Intel Xeon).", "melt and quench of the insulator on the channel with PET-MAD, 10 runs (285 atoms): 523 to 1,616 s each on 16 vCPUs (AMD EPYC, Intel Xeon).", "r²SCAN relaxation of the stack in our DFT code, 10 runs (375 atoms): 685 to 2,504 s each on 16 vCPUs (Intel Xeon)."]}